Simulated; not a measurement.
{"formula": "CuRhS2", "space_group": "R-3m", "property": "spin–orbit splittings at the band edges", "method": {"name": "r²SCAN with spin–orbit coupling", "program": "dft", "known_error": "In our tests on 11 semiconductors with no atom heavier than tellurium, r²SCAN's split-off energies were typically 5% under the measured ones (in Carrier and Wei, arXiv:cond-mat/0403409), while its gaps are usually too narrow, and its spin splittings have had only one test against measurement (Sakano et al., arXiv:1205.3005)."}, "notes": ["The bands, and so the gap, were made self-consistent with spin–orbit coupling, with no atom moved.", "The crystal has an inversion, which with time reversal keeps every level twofold, so no band's spins are split.", "Coordinates of k are in the reciprocal axes of the conventional cell.", "The remaining notes are on the crystal's structure and ground state.", "r²SCAN puts Cu's and Ag's filled d levels too high, so such a compound's gap is typically 0.6 to 1.1 eV too narrow, and can close."], "structure": {"cell": {"a": 3.55, "c": 19.954}, "sites": [["Cu", "3a", 0, 0, 0], ["Rh", "3b", 0, 0, 0.5], ["S", "6c", 0, 0, 0.1068]], "relaxed_in": "r²SCAN", "starting_structure": "a calculated one from the Alexandria database"}, "values": {"r²SCAN_gap_without_the_coupling_eV": 0.89, "r²SCAN_gap_with_the_coupling_eV": 0.88, "valence_top_at": "near k = (0.17, 0, 1.17)", "conduction_bottom_at": "near k = (0, 0.3, 0.89)", "valence_spin_splitting_meV": 0, "valence_spin_splitting_coefficient_α_eV_Å": 0, "conduction_spin_splitting_meV": 0, "conduction_spin_splitting_coefficient_α_eV_Å": 0}, "ground_state": {"method": "r²SCAN", "program": "dft", "energy_above_hull_meV_per_atom": 47, "magnetic_order": "none"}, "notes_on_the_results": {"notes": ["Without the coupling, neither edge is a threefold level that lies clear of the other bands, so no split-off energy is given."]}, "run_times": {"this_property": ["r²SCAN+SOC single point with band energies (4 atoms, 196 k-points, with a search for the band edges over many further k-points): 12 s on 4 vCPUs (AMD EPYC)."]}}